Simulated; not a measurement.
{"formula": "YNi2Ir3", "space_group": "P6/mmm", "property": "plasma frequency and Fermi velocity", "method": {"name": "r²SCAN", "program": "The DFT code and BoltzTraP2 26.3.1", "known_error": "In our tests on 28 metals, its plasma frequencies missed the measured ones by 13% in the median and were mostly too high, most of all in the magnets Fe and FeSn, at 1.7 and 2.6 times the measured."}, "notes": ["BoltzTraP2 interpolated the bands from 444 irreducible k-points. The sums over the Fermi surface are at 300 K, without spin–orbit coupling. The plasma frequency is Drude's, unscreened. All electrons are taken to have one mean free path λ, which isn't calculated. Correlations that make electrons heavier are left out."], "structure": {"cell": {"a": 5.186, "c": 4.018}, "sites": [["Y", "1a", 0, 0, 0], ["Ni", "2c", "1/3", "2/3", 0], ["Ir", "3g", 0.5, 0, 0.5]], "relaxed_in": "r²SCAN", "starting_structure": "a calculated one, made by putting other elements into a structure from the Materials Project or the Crystallography Open Database and relaxing it with the learned potential PET-OMat"}, "values": {"plasma_frequency_eV": 4.91, "rms_fermi_velocity_1e5_m_per_s": 4.35, "resistivity_times_mean_free_path_1e-16_ohm_m2": 9.48, "lowest_plasma_frequency_eV": 4.31, "highest_plasma_frequency_eV": 5.18, "resistivity_times_mean_free_path_along_best_axis_1e-16_ohm_m2": 8.84, "resistivity_times_mean_free_path_along_worst_axis_1e-16_ohm_m2": 11.1}, "ground_state": {"method": "r²SCAN", "program": "dft", "energy_above_hull_meV_per_atom": 11, "magnetic_order": "none"}, "notes_on_the_results": {"notes": ["The plasma frequency is 5.18 eV in the ab plane and 4.31 along c, with a root mean square of 4.91. On their own k-mesh, these sums have 0.76 states per eV and atom at the Fermi level.", "The resistivity times λ is 8.84 × 10⁻¹⁶ Ω m² in the ab plane and 11.1 along c, with a harmonic mean of 9.48."]}, "run_times": {"this_property": ["r²SCAN single point with band energies, 4 runs (6 atoms, 640 k-points): from 13 s (bands at 84 k-points) to 16 s (bands at 320 k-points) on 4 vCPUs (AMD EPYC), summing to 57 s.", "r²SCAN single point with band energies (6 atoms, 640 k-points, bands at 444 k-points): 9 s on 16 vCPUs (AMD EPYC).", "BoltzTraP2, band interpolation and Boltzmann transport, 3 runs (6 atoms, 7 bands): from 8 s (84 irreducible k-points) to 12 s (189 irreducible k-points) on 4 vCPUs (AMD EPYC), summing to 31 s.", "Together these used 8.3 vCPU-minutes."]}}